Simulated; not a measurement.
{"formula": "Zn3Te2Se", "space_group": "Cc", "property": "surface energy and band edges", "of": {"face": "(0 1 0)", "termination": "Zn2TeSe, with Zn at 2.00 Å beneath it as cut"}, "method": {"name": "r²SCAN+rVV10 on a slab, with HSE06 for the band edges that are marked so", "program": "dft", "known_error": "In our tests on ten faces, ionisation energies were on average 0.4 eV off in HSE06 and 0.8 in r²SCAN, and up to 1.1 and 1.7 too low (MgO), and seven faces' affinities 0.3 and 0.4 eV off on average, and up to 0.9 and 1.2; the surface energy is untested."}, "notes": ["The cut breaks 4.0 Zn–Se (2.46 Å) and 4.0 Zn–Te (2.62 Å) bonds per nm², for the two new faces together.", "The slab is bare and stoichiometric. A learned potential (PET-OMat) chose its cut and starting positions, from which r²SCAN+rVV10 relaxed it, with its middle held. A reconstruction may have been missed.", "The remaining notes are on the crystal's structure and ground state.", "The gap in r²SCAN+rVV10 is typically 20 to 30% too narrow, by our tests.", "With spin–orbit coupling a gap in r²SCAN+rVV10 is usually too narrow, so it needn't be nearer the real one than the gap without."], "structure": {"cell": {"a": 7.269, "b": 12.589, "c": 7.265, "beta": 109.43}, "sites": [["Zn", "4a", 0, 0.0751, 0], ["Zn", "4a", 0.0044, 0.2396, 0.5187], ["Zn", "4a", 0.0268, 0.4165, 0.0199], ["Te", "4a", 0.3847, 0.0846, 0.1374], ["Te", "4a", 0.3854, 0.253, 0.6371], ["Se", "4a", 0.3853, 0.42, 0.1382]], "relaxed_in": "r²SCAN+rVV10", "starting_structure": "a calculated one from the Alexandria database", "slab": {"atoms": 36, "thickness_A": 18.9, "surface_cell": {"a": 7.26, "b": 7.27, "gamma": 109.4}}}, "values": {"surface_energy_J_per_m2": 0.48, "ionisation_energy_eV": 5.48, "electron_affinity_eV": 3.76, "ionisation_energy_hse06_eV": 5.75, "electron_affinity_hse06_eV": 3.52, "gap_at_face_eV": 1.72, "tensile_surface_stress_averaged_over_directions_N_per_m": 0.2, "outer_atoms_move_out_from_slab_middle_A": {"Te": 0.25, "Zn": -0.52, "Se": 0.11}}, "ground_state": {"method": "r²SCAN+rVV10", "program": "dft", "energy_above_hull_meV_per_atom": 13, "magnetic_order": "none"}, "notes_on_the_results": {"notes": ["The values leave out spin–orbit coupling, which takes the crystal's gap from 1.72 to 1.51 eV, and can move both band edges.", "Another cut of this face gives 0.46 J/m², as the mean of its two sides."]}, "run_times": {"this_property": ["The learned potential PET-OMat, first guess at the structure, which DFT may not use (12 atoms): 8 s on 4 vCPUs (Intel Xeon).", "The learned potential PET-OMat, screening and relaxations of candidate slabs, 4 runs (at most 128 atoms): from 65 s (1 face) to 6.5 min (15 faces) on 16 vCPUs, summing to 11 min.", "r²SCAN+rVV10 single point, 20 runs: from 16 s (24 atoms, 24 k-points) to 9.3 min (192 atoms, 6 k-points, cell with vacuum) on 16 vCPUs (AMD EPYC), summing to 43 min.", "r²SCAN+rVV10 single point, 8 runs: from 12 s (12 atoms, 48 k-points) to 2.5 min (24 atoms, 9 k-points, cell with vacuum) on 4 vCPUs, summing to 5.4 min.", "r²SCAN+rVV10 single point (60 atoms, 4 k-points, cell with vacuum): 4 s on one H100 GPU.", "r²SCAN+rVV10 single point (192 atoms, 15 k-points, cell with vacuum): 14 min on 32 vCPUs (AMD EPYC).", "r²SCAN+rVV10 relaxation in a fixed cell, 3 runs (cell with vacuum, 4 steps): from 4 s (24 atoms, 9 k-points) to 5 s (60 atoms, 4 k-points) on one H100 GPU, summing to 13 s.", "r²SCAN+rVV10 relaxation in a fixed cell, 7 runs (cell with vacuum): from 35 s (36 atoms, 9 k-points, 4 steps) to 13 min (120 atoms, 2 k-points, 22 steps) on 16 vCPUs (AMD EPYC), summing to 32 min.", "r²SCAN+rVV10 single point with band energies, 4 runs (cell with vacuum): from 58 s (36 atoms, 9 k-points, bands at 20 k-points) to 6.5 min (96 atoms, 4 k-points, bands at 14 k-points) on 16 vCPUs (AMD EPYC), summing to 13 min.", "r²SCAN+rVV10 single point with band energies, 2 runs (12 atoms, bands at 1 k-point): 18 s (3×3×3 k-mesh) and 19 s (36 k-points) on 4 vCPUs (AMD EPYC).", "r²SCAN+rVV10 single point with band energies (192 atoms, 6 k-points, bands at 10 k-points, cell with vacuum): 14 min on 32 vCPUs (AMD EPYC).", "HSE06 single point with band energies (12 atoms, 36 k-points, bands at 2 k-points): 41 s on 16 vCPUs (AMD EPYC).", "HSE06 single point, 3 runs (cell with vacuum): from 4.3 min (60 atoms, 1 k-point) to 7.7 min (24 atoms, 4 k-points) on 16 vCPUs (AMD EPYC), summing to 18 min.", "HSE06 single point (60 atoms, 2 k-points, cell with vacuum): 12 min on 32 vCPUs (AMD EPYC).", "HSE06 single point, out of memory (120 atoms, 2 k-points, cell with vacuum): 9 s on 16 vCPUs (AMD EPYC).", "Together these used 53 vCPU-hours and 17 s of an H100.", "These runs were for 6 cuts of its faces together."]}}